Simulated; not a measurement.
{"series": "Ir(EtCp)(chd)* → Ir(cyclo[C(CHCH3)CHCHCHCH])(chd)* + H* (EtCp is ethylcyclopentadienyl, C7H9) (chd is 1,3-cyclohexadiene, C6H8), on the clean faces of conductors", "what_changes": "the face", "about": "These values are gathered from the members' own records, and the series may have further members that aren't given here. A pair of members is compared in the methods that have both. The methods disagree on it if two put it in opposite orders, each by more than any stated margin, and it's otherwise too close to tell if one is within that margin. Signs are counted likewise. A percentage is null where the mean size is within the margin. Agreement between methods doesn't show that they're right.", "quantities": [{"quantity": "the reaction's energy, in eV", "methods_and_checks": ["Plane-wave PAW DFT. rev-vdW-DF2 made the structures and vibrations, from starts that learned potentials proposed, and r²SCAN+rVV10, optB88-vdW and RPBE are single points on those structures. optB88-vdW is close kin to rev-vdW-DF2, so their agreement shows little, and RPBE has no dispersion, so it binds large fragments too weakly. A star marks what is adsorbed. Each fragment is alone in its cell on a clean face, where a film that grows is crowded and rough. Energies are electronic, with no zero-point energy unless they say so. Against 9 binding energies of H, O and small molecules on Ru, Rh and Ir, derived from measurements, the mean absolute error was 0.33 eV (29% of the mean size) in rev-vdW-DF2, 0.49 (43%) in r²SCAN+rVV10, 0.33 (29%) in optB88-vdW and 0.29 (25%) in RPBE. In rev-vdW-DF2, all of them were too strong. RPBE's error is mostly that of NH₃ and two alkanes, which it binds too weakly or not at all. In rev-vdW-DF2, 7 differences between them of over 0.2 eV (0.61 on average) were 25% off, and 100% had the right sign. So rev-vdW-DF2 missed our pass mark (0.2 eV and 25%, with differences under 50% off and 85% right in sign). Trends between faces are barely tested. No measured case had a halogen, a precursor or a large ligand, or was on Mo or a compound. In all 26 whole reactions that were checked against tabulated enthalpies (of metal halides, carbonyls and RuO₄), all four methods put the way from the gaseous precursor to the film too far uphill, by a mean 1.6 to 1.9 eV a molecule (47% to 57% of the mean size). Their spread doesn't show this error, and how it's shared among the steps is unknown."], "members": [{"member": "Ir(111)", "note": "Ir(EtCp)(chd)* is taken as it lands from the gas, with no full bond from its Ir to the slab. A form with one may be much lower, and may be the one in which it lands on another face. Ir(cyclo[C(CHCH3)CHCHCHCH])(chd)* has a ring that lies on the slab, and holds its Ir by only one carbon, so it's well on the way to splitting.", "rev-vdW-DF2": -2.99, "r²SCAN+rVV10": -3.33, "optB88-vdW": -2.77, "RPBE": -1.42}, {"member": "Ir(211)", "note": "Ir(EtCp)(chd)* has a ring that lies on the slab, and holds its Ir by only one carbon, so it's well on the way to splitting. Ir(cyclo[C(CHCH3)CHCHCHCH])(chd)* has a ring that lies on the slab, and holds its Ir by only one carbon, so it's well on the way to splitting.", "rev-vdW-DF2": -1.33, "r²SCAN+rVV10": -1.54, "optB88-vdW": -1.3, "RPBE": -1.12}], "agreement": {"margin": 0.05, "all methods but RPBE": {"on_each_member's_sign": {"agree": 2, "disagree": 0}, "on_each_pair's_order": {"agree": 1, "disagree": 0}}, "all methods": {"on_each_member's_sign": {"agree": 2, "disagree": 0}, "on_each_pair's_order": {"agree": 1, "disagree": 0}}, "r²SCAN+rVV10 against rev-vdW-DF2": {"on_each_member's_sign": {"agree": 2, "disagree": 0}, "on_each_pair's_order": {"agree": 1, "disagree": 0}, "mean_difference": -0.275, "mean_absolute_difference_as_percent_of_the_mean_size": 12.7, "mean_absolute_difference_in_changes_between_members_as_percent_of_their_mean_size": 7.8}, "optB88-vdW against rev-vdW-DF2": {"on_each_member's_sign": {"agree": 2, "disagree": 0}, "on_each_pair's_order": {"agree": 1, "disagree": 0}, "mean_difference": 0.125, "mean_absolute_difference_as_percent_of_the_mean_size": 5.8, "mean_absolute_difference_in_changes_between_members_as_percent_of_their_mean_size": 11.4}, "RPBE against rev-vdW-DF2": {"on_each_member's_sign": {"agree": 2, "disagree": 0}, "on_each_pair's_order": {"agree": 1, "disagree": 0}, "mean_difference": 0.89, "mean_absolute_difference_as_percent_of_the_mean_size": 41.2, "mean_absolute_difference_in_changes_between_members_as_percent_of_their_mean_size": 81.9}}}, {"quantity": "the barrier, as the rise from the reactants to the highest of them, the top and the products, in eV", "methods_and_checks": ["Plane-wave PAW DFT. rev-vdW-DF2 made the structures and vibrations, from starts that learned potentials proposed, and r²SCAN+rVV10, optB88-vdW and RPBE are single points on those structures. optB88-vdW is close kin to rev-vdW-DF2, so their agreement shows little, and RPBE has no dispersion, so it binds large fragments too weakly. A star marks what is adsorbed. Each fragment is alone in its cell on a clean face, where a film that grows is crowded and rough. Energies are electronic, with no zero-point energy unless they say so. Against 15 barriers of small molecules on Ru, Rh, Ir and NiAl, derived from measurements (three are those of functionals that match molecular beams, one of them RPBE), the mean absolute error was 0.41 eV (46% of the mean size) in rev-vdW-DF2, 0.50 (55%) in r²SCAN+rVV10, 0.35 (39%) in optB88-vdW and 0.16 (18%) in RPBE. On average rev-vdW-DF2 put the 7 from the gas 0.56 eV (77%) too low, the 5 splittings on the surface 0.29 eV (31%) too low and the 3 recombinations 0.28 eV (22%) too high. In rev-vdW-DF2, 29 differences between them of over 0.2 eV (0.87 on average) were 58% off, and 86% had the right sign. So rev-vdW-DF2 missed our pass mark (0.2 eV and 25%, with differences under 50% off and 85% right in sign). RPBE met it. Trends between faces are barely tested. No measured case had a halogen, a precursor or a large ligand, or was on Mo or a silicide. In all 26 whole reactions that were checked against tabulated enthalpies (of metal halides, carbonyls and RuO₄), all four methods put the way from the gaseous precursor to the film too far uphill, by a mean 1.6 to 1.9 eV a molecule (47% to 57% of the mean size). Their spread doesn't show this error, and how it's shared among the steps is unknown."], "members": [{"member": "Ir(111)", "note": "Ir(EtCp)(chd)* is taken as it lands from the gas, with no full bond from its Ir to the slab. A form with one may be much lower, and may be the one in which it lands on another face. Ir(cyclo[C(CHCH3)CHCHCHCH])(chd)* has a ring that lies on the slab, and holds its Ir by only one carbon, so it's well on the way to splitting.", "rev-vdW-DF2": 0.61, "r²SCAN+rVV10": 0.62, "optB88-vdW": 0.73, "RPBE": 0.77}, {"member": "Ir(211)", "note": "The saddle's mode hardly changes the reacting C–H distance, so it's mainly another motion, such as a turn, a slide or an approach to the slab. Ir(EtCp)(chd)* has a ring that lies on the slab, and holds its Ir by only one carbon, so it's well on the way to splitting. Ir(cyclo[C(CHCH3)CHCHCHCH])(chd)* has a ring that lies on the slab, and holds its Ir by only one carbon, so it's well on the way to splitting.", "rev-vdW-DF2": 0.31, "r²SCAN+rVV10": 0.26, "optB88-vdW": 0.37, "RPBE": 0.4}], "agreement": {"margin": 0.05, "all methods but RPBE": {"on_each_member's_sign": {"agree": 2, "disagree": 0}, "on_each_pair's_order": {"agree": 1, "disagree": 0}}, "all methods": {"on_each_member's_sign": {"agree": 2, "disagree": 0}, "on_each_pair's_order": {"agree": 1, "disagree": 0}}, "r²SCAN+rVV10 against rev-vdW-DF2": {"on_each_member's_sign": {"agree": 2, "disagree": 0}, "on_each_pair's_order": {"agree": 1, "disagree": 0}, "mean_difference": -0.02, "mean_absolute_difference_as_percent_of_the_mean_size": 6.5, "mean_absolute_difference_in_changes_between_members_as_percent_of_their_mean_size": 20.0}, "optB88-vdW against rev-vdW-DF2": {"on_each_member's_sign": {"agree": 2, "disagree": 0}, "on_each_pair's_order": {"agree": 1, "disagree": 0}, "mean_difference": 0.09, "mean_absolute_difference_as_percent_of_the_mean_size": 19.6, "mean_absolute_difference_in_changes_between_members_as_percent_of_their_mean_size": 20.0}, "RPBE against rev-vdW-DF2": {"on_each_member's_sign": {"agree": 2, "disagree": 0}, "on_each_pair's_order": {"agree": 1, "disagree": 0}, "mean_difference": 0.125, "mean_absolute_difference_as_percent_of_the_mean_size": 27.2, "mean_absolute_difference_in_changes_between_members_as_percent_of_their_mean_size": 23.3}}}]}